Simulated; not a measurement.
{"formula": "FeZr4S8", "space_group": "C2/m", "property": "electric field gradients and quadrupole couplings", "method": {"name": "r²SCAN", "program": "dft", "known_error": "In our tests on 74 crystals, none a known magnet or with a U, 83 quadrupole couplings lay typically 10% from the measured ones, but small ones can be far off, and in four salts with nearly degenerate d orbitals Fe's Mössbauer splittings were mostly 1.6 to 3 times too large."}, "notes": ["The gradients are for atoms at rest. Vzz is the tensor's principal value of largest size. A coupling is the size of eQVzz/h, for the isotope's tabulated quadrupole moment Q (Stone, IAEA, INDC(NDS)-0833, 2021). A site's number counts its element's sites in the structure's order.", "The gradients are those of the magnetic state, whose order, uneven filling of the orbitals or slight distortion can give a site a gradient or an asymmetry that the structure's symmetry forbids. Where it makes a site's atoms differ, the largest is given. An NQR line leaves out the hyperfine field of that order, which would split it.", "The remaining notes are on the crystal's structure and ground state.", "Without a U, r²SCAN can turn an insulating sulfide or selenide with moments into a metal, as r²SCAN did GaV₄S₈ in our tests, though most such metals had no gap in HSE06 either.", "r²SCAN can give a metal moments that are too large, or that the real one lacks, and can choose the wrong order.", "r²SCAN puts the magnetic metals Cr, Fe and Co too low in energy beside many of their compounds, so this crystal's energy above the hull may be too high."], "caution": "Some of these results are doubtful; see the notes after them.", "structure": {"cell": {"a": 11.753, "b": 7.29, "c": 8.593, "beta": 132.88}, "sites": [["Fe", "2a", 0, 0, 0], ["Zr", "4h", 0, 0.2556, 0.5], ["Zr", "4i", 0.258, 0, 0.0036], ["S", "4i", 0.0374, 0, 0.3275], ["S", "4i", 0.4537, 0, 0.6634], ["S", "8j", 0.2041, 0.2437, 0.1663]], "relaxed_in": "r²SCAN", "starting_structure": "a guess, made by putting other elements into another crystal's structure, and relaxing or resizing it with learned potentials"}, "values": {"sites": {"Fe": {"Vzz_1e21_V_per_m2": 5.24, "asymmetry": 0.77}, "Zr1": {"Vzz_1e21_V_per_m2": -2.49, "asymmetry": 0.78, "isotope": "91Zr", "quadrupole_coupling_size_MHz": 10.6, "highest_NQR_line_MHz": 2.91}, "Zr2": {"Vzz_1e21_V_per_m2": -3.92, "asymmetry": 0.16, "isotope": "91Zr", "quadrupole_coupling_size_MHz": 16.7, "highest_NQR_line_MHz": 4.98}, "S1": {"Vzz_1e21_V_per_m2": 3.04, "asymmetry": 0.37, "Vzz_axis": "along c (towards a neighbouring Fe)", "isotope": "33S", "quadrupole_coupling_size_MHz": 5.09, "highest_NQR_line_MHz": 2.6}, "S2": {"Vzz_1e21_V_per_m2": -0.41, "asymmetry": 0.66, "Vzz_axis": "at 20° to its shortest bond (to Zr)", "isotope": "33S", "quadrupole_coupling_size_MHz": 0.691, "highest_NQR_line_MHz": 0.37}, "S3": {"Vzz_1e21_V_per_m2": 2.88, "asymmetry": 0.35, "Vzz_axis": "towards a neighbouring Fe", "isotope": "33S", "quadrupole_coupling_size_MHz": 4.83, "highest_NQR_line_MHz": 2.47}}}, "ground_state": {"method": "r²SCAN", "program": "dft", "energy_above_hull_meV_per_atom": 27, "magnetic_order": "antiferromagnetic"}, "notes_on_the_results": {"notes": ["By Löwdin's projections, S1's p orbital along the axis of Vzz holds 1.55 electrons, and the two across it 1.58 each on average; S2's p orbital along the axis of Vzz holds 1.55 electrons, and the two across it 1.53 each on average; S3's p orbital along the axis of Vzz holds 1.55 electrons, and the two across it 1.58 each on average. These counts move charge from anions to cations, so they compare only between sites with like neighbours, and to about 0.03 electron. In our tests an imbalance of under 0.2 electron followed the gradient poorly.", "At Fe, Zr1 and Zr2, a coarser mesh of k-points may change the gradient by up to a quarter, or by 0.04 × 10²¹ V/m² where it is small."]}, "run_times": {"this_property": ["r²SCAN single point with electric field gradients, 2 runs (26 atoms, spin-polarised): 49 s (108 k-points) and 2.3 min (192 k-points) on 16 vCPUs (AMD EPYC).", "r²SCAN single point (26 atoms, 180 k-points, spin-polarised): 2.1 min on 16 vCPUs (AMD EPYC).", "Together these used 84 vCPU-minutes."]}}